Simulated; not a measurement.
{"formula": "InAlAs2", "space_group": "R3m", "property": "point defect", "of": {"defect": "interstitial Al"}, "method": {"name": "r²SCAN+rVV10 supercell at one k-point, searched from several starting structures in PBEsol, corrected for its size, and set against HSE06's band edges", "program": "VASP 6.6.1, with our DFT code for the band edges and the permittivity, and pydefect 0.10.1 for the correction", "known_error": "This sort of defect wasn't checked systematically, but donors' levels deeper than 0.1 eV were 0.4 eV from measured ones on average, and anion vacancies' 0.6 eV; formation energies were 0.5 eV off for Schottky and Frenkel pairs, nearly all in halides, and a like calculation of neutral oxygen vacancies was 0.8 eV off."}, "notes": ["Charges from +3 to +1 were calculated, in a supercell of 48 atoms whose images lie 11.0 Å apart. There, at one mean-value k-point, away from Γ, VASP relaxed seven defect structures with PBEsol, and then, with r²SCAN+rVV10, the best at each charge that the defect held. A relaxation stops, often at its first step in the second functional, once it is predicted to gain under 4 meV more in the first or 8 meV in the second, and that gain is counted. One that runs out of steps may have up to 50 meV left. The size correction (after Kumagai and Oba) uses a static permittivity of 12.2."], "caution": "Some of these results are doubtful; see the notes after them.", "structure": {"cell": {"a": 4.149, "c": 20.368}, "sites": [["In", "3a", 0, 0, 0], ["Al", "3a", 0, 0, 0.4989], ["As", "3a", 0, 0, 0.1293], ["As", "3a", 0, 0, 0.6186]], "relaxed_in": "r²SCAN+rVV10", "starting_structure": "a guess, made by putting other elements into another crystal's structure, and relaxing or resizing it with learned potentials"}, "values": {"host_band_gap_eV": 1.38, "stable_charges": [3, 2, 1, 0], "further_charges_may_be_stable": true, "transition_levels": [{"charges": "+3/+2", "above_valence_band_eV": 0.74, "below_conduction_band_eV": 0.65}, {"charges": "+2/+1", "above_valence_band_eV": 1.06, "below_conduction_band_eV": 0.33}, {"charges": "+1/0", "above_valence_band_eV": 1.37, "below_conduction_band_eV": 0.01, "kind": "shallow donor"}], "formation_energy_with_fermi_level_at_valence_band_top_eV": {"+3": 1.0, "+2": 1.74, "+1": 2.8, "0": 4.17}, "formation_energy_with_fermi_level_in_mid_gap_eV": 3.08, "growth_for_these_energies": {"favours_the_defect": "most", "chemical_potentials_from_elements_at_0_K_eV": {"Al": -0.49}, "in_equilibrium_with": ["the phases into which the crystal would decompose, in its place", "elemental In", "solid AlAs from the Materials Project"]}, "opposite_growth": {"chemical_potentials_from_elements_at_0_K_eV": {"Al": -1.22}, "in_equilibrium_with": ["the phases into which the crystal would decompose, in its place", "elemental As", "solid InAs from the Materials Project"], "adds_to_formation_energy_eV": 0.72}, "unpaired_electrons": {"+3": 0, "+2": 1, "+1": 0}, "capture_of_a_carrier": {"charge_before": 2, "captures": "hole", "zero_phonon_line_eV": 0.74, "relaxation_energy_eV": 0.15, "mean_phonon_energy_meV": 28, "huang_rhys_factor": 5.3, "classical_barrier_to_nonradiative_capture_eV": 0.59, "emission_peak_if_radiative_eV": 0.59, "emission_width_at_300_K_eV": 0.22}}, "ground_state": {"method": "r²SCAN+rVV10", "program": "our DFT code", "energy_above_hull_meV_per_atom": 25, "magnetic_order": "none"}, "notes_on_the_results": {"notes": ["Aligned by the mean electrostatic potential, HSE06's valence-band top lies 0.18 eV below r²SCAN+rVV10's, and its conduction-band bottom 0.11 eV above r²SCAN+rVV10's, whose gap is 1.09 eV with the supercell's settings. Unless it is said below, a deep level stays put while those edges move, so its depth changes by that edge's shift.", "The level (+1/0) is shallow: no supercell had that charge, and a hydrogen-like model with a calculated band mass of 0.097 free-electron masses binds it by under 0.01 eV.", "At a charge of +3, it has 4 As at 2.46 to 2.50 Å. At a charge of +2, with one unpaired electron and 40% of the atoms' spin on one Al and one In, it has 4 As at 2.50 to 2.55 Å and 2 Al at 3.00 to 3.05 Å. At a charge of +1, it has 4 As at 2.53 to 2.58 Å, 3 Al at 2.93 to 3.03 Å and 2 In at 3.06 Å.", "These energies put the crystal 24 meV per atom above its competing phases of other formulas, which is within the functional's error, so it is taken as level with them, which narrows the chemical potentials' range or fixes them. From its element at 0 K, whatever else that would form, it costs 0.49 eV less.", "At a charge of +2 the defect can capture a hole from the valence-band top, which frees 0.74 eV. The atoms then move, by 1.6 amu^½ Å in mass-weighted distance, and give 0.15 eV to phonons, so the emission peaks at 0.59 eV. Of that relaxation, 0.06 eV is the correction for the cell's size, mostly for the ions' polarisation beyond it. The motion and its forces are only those within the cell. By the forces that set off that motion, the phonons' mean energy is 28 meV, and so the Huang–Rhys factor is 5.3. That makes the band 0.15 eV wide at half its height in the cold, and 0.22 eV at 300 K. The two states' parabolas cross 0.59 eV up, which is the classical barrier to capture without light. Any error in HSE06's gap passes into these energies. Stiff modes rule the phonons' mean energy, so the Huang–Rhys factor is a lower bound. In our tests in GaN, this method's emission peaks were 0.15 to 0.9 eV too low.", "No run was made at a charge of 0, so a deeper state there isn't ruled out. No run was made at a negative charge, since the search stops where PBEsol shows no level of the defect's own for more electrons, so such a state isn't ruled out.", "The size correction reaches 1.6 eV, so the energy at a charge of +3 is less sure. Each charge's spin was chosen in PBEsol, at a k-point that splits degenerate levels, so a higher one may be the true one. Only its likeliest places were calculated, so a lower one may have been missed. Only the nearest neighbours are listed, so longer bonds may be left out.", "The remaining notes are on the crystal's structure and ground state.", "The crystal lies 25 meV per atom above another structure of this formula, one from Alexandria in space group I-42d.", "At its size, the gap in r²SCAN+rVV10 is typically 20 to 40% too narrow, by our tests, and can be under half the real one."]}, "run_times": {"this_property": ["Our DFT code, r²SCAN single point, 2 runs (4 atoms): 5 s (108 k-points) and 5 s (392 k-points) on 4 vCPUs (AMD EPYC).", "Our DFT code, r²SCAN single point with band energies, 3 runs (4 atoms): from 5 s (108 k-points, bands at 68 k-points) to 6 s (196 k-points, bands at 4 k-points) on 4 vCPUs (AMD EPYC), summing to 17 s.", "Our DFT code, HSE06 single point with band energies (4 atoms, 196 k-points, bands at 1 k-point): 26 s on 16 vCPUs (AMD EPYC).", "Our DFT code, r²SCAN DFPT Γ-point phonons, permittivity and Born charges with their ground state (4 atoms, 256 k-points, 1,372-point k-mesh for the density and further k-points of its own for the field's response): 38 s on 16 vCPUs (AMD EPYC).", "pydefect, finite-size charge corrections, 12 runs: 2 s each on 4 vCPUs (Intel Xeon), summing to 24 s.", "Its runs, timed or not, include those on the perfect crystal, and any on an element, but not those behind its hull of competing phases."]}}